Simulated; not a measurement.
{"formula": "C16H22STi", "space_group": "P-1", "property": "effective masses", "method": {"name": "r²SCAN+rVV10 without spin–orbit coupling or phonons, as the bare bands' conductivity masses, averaged over each edge's carriers at 300 K", "program": "The DFT code and BoltzTraP2 26.3.1"}, "notes": ["A carrier's mass is the harmonic mean over directions.", "The distance to the next band is the least at one k-point, among the states within 0.1 eV of the edge.", "A density-of-states mass gives the effective density of states at 300 K, and can lie under the conductivity mass where a band isn't parabolic.", "Values are capped at 50 mₑ. A heavier mass is only rough, and the interpolation's noise can make it far too light.", "Coordinates of k are in the reciprocal axes of the conventional cell.", "The remaining notes are on the crystal's structure and ground state.", "In a crystal of molecules, the gap in r²SCAN+rVV10 was typically 35 to 45% narrower than by G₀W₀ in our tests."], "values": {"electron_mass_mₑ": 19, "electron_masses_by_direction_mₑ": {"at 29° from [10−1]": 8.6, "at 19° from [111]": 38, "at 29° from the normal to the ac plane": "over 50"}, "electron_density_of_states_mass_mₑ": 14, "effective_density_of_conduction_states_at_300_K_per_cm3": 1.3e+21, "conduction_bottom_at": "zone-boundary point k = (0.5, 0, 0.5)", "distance_to_the_next_conduction_band_eV": 0.0, "hole_mass_mₑ": "over 50", "hole_masses_by_direction_mₑ": {"at 23° from [1−10]": "over 50", "at 8° from [01−1]": "over 50", "at 13° from [110]": "over 50"}, "hole_density_of_states_mass_mₑ": 15, "effective_density_of_valence_states_at_300_K_per_cm3": 1.5e+21, "valence_top_at": "near k = (0.33, 0.4, −0.17)", "distance_to_the_next_valence_band_eV": 0.23}, "structure": {"cell": {"a": 6.828, "b": 7.736, "c": 14.864, "alpha": 75.09, "beta": 80.21, "gamma": 81}, "sites": [["Ti", "2i", 0.174, 0.2705, 0.1729], ["C", "2i", 0.1243, 0.2612, 0.0199], ["C", "2i", 0.1359, 0.0816, 0.075], ["C", "2i", 0.195, 0.633, 0.6854], ["C", "2i", 0.1886, 0.9618, 0.5976], ["C", "2i", 0.198, 0.7662, 0.6005], ["C", "2i", 0.2268, 0.4491, 0.6839], ["C", "2i", 0.2236, 0.713, 0.5161], ["C", "2i", 0.2402, 0.303, 0.7719], ["C", "2i", 0.2542, 0.4037, 0.5975], ["C", "2i", 0.2509, 0.5327, 0.5128], ["C", "2i", 0.2703, 0.5172, 0.167], ["C", "2i", 0.2774, 0.4785, 0.4214], ["C", "2i", 0.3015, 0.1051, 0.2882], ["C", "2i", 0.3112, 0.3241, 0.0121], ["C", "2i", 0.3298, 0.0338, 0.1014], ["C", "2i", 0.4376, 0.1839, 0.063], ["H", "2i", -0.0053, 0.3382, 0.99], ["H", "2i", 0.0154, -0.0021, 0.0954], ["H", "2i", 0.0631, 1.0085, 0.645], ["H", "2i", 0.1024, 0.3071, 0.8212], ["H", "2i", 0.1417, 0.4295, 0.4126], ["H", "2i", 0.1786, 0.0439, 0.5265], ["H", "2i", 0.19, 0.5526, 0.2315], ["H", "2i", 0.2287, 0.1578, 0.349], ["H", "2i", 0.2267, 0.8166, 0.451], ["H", "2i", 0.2525, 0.6326, 0.1075], ["H", "2i", 0.2707, 0.1706, 0.7558], ["H", "2i", 0.2823, 0.2626, 0.5964], ["H", "2i", 0.2943, 0.9604, 0.3034], ["H", "2i", 0.309, 0.5921, 0.3622], ["H", "2i", 0.3247, 0.9857, 0.6199], ["H", "2i", 0.3494, 0.456, 0.9742], ["H", "2i", 0.3586, 0.3195, 0.8091], ["H", "2i", 0.385, 0.9063, 0.1442], ["H", "2i", 0.4007, 0.3708, 0.4181], ["H", "2i", 0.43, 0.4848, 0.1745], ["H", "2i", 0.4594, 0.1286, 0.2742], ["H", "2i", 0.4116, 0.8086, 0.9261], ["S", "2i", 0.1731, 0.6978, 0.794]], "relaxed_in": "r²SCAN+rVV10", "starting_structure": "a measured one from the Crystallography Open Database"}, "ground_state": {"method": "r²SCAN+rVV10", "program": "dft", "energy_above_hull_meV_per_atom": 161, "magnetic_order": "none"}, "notes_on_the_results": {"notes": ["Electrons, whose edge lies at the zone-boundary point k = (0.5, 0, 0.5): 8.63 mₑ at 29° from [10−1], 38.0 at 19° from [111] and 72 at 29° from the normal to the ac plane, with a harmonic mean of 19.2. Their density-of-states mass, with all bands and valleys, is 13.8 mₑ. At the edge's own wavevector, the next band lies 0.06 eV higher. Among the states within 0.1 eV of the edge, that vertical distance falls to zero.", "Holes, whose edge lies at a point near k = (0.33, 0.4, −0.17): 59 mₑ at 23° from [1−10], 130 at 8° from [01−1] and 250 at 13° from [110], with a harmonic mean of 100. Their density-of-states mass, with all bands and valleys, is 15.4 mₑ. At the edge's own wavevector, the next band lies 0.33 eV lower. Among the states within 0.1 eV of the edge, that vertical distance falls to about 0.23 eV."], "on_the_method": {"known_error": "We have no test on crystals of molecules or on bands as narrow as its electrons' and holes', whose masses depend strongly on the functional, and whose real carriers often hop as small polarons."}}, "run_times": {"this_property": ["r²SCAN+rVV10 single point with band energies, 5 runs (80 atoms, 18 k-points): from 17 s (bands at 2 k-points) to 2.0 min (bands at 320 k-points) on 16 vCPUs (Intel Xeon), summing to 5.4 min.", "BoltzTraP2, band interpolation and Boltzmann transport (80 atoms, 9 bands, 166 irreducible k-points): 5 s on 4 vCPUs (AMD EPYC).", "Together these used 86 vCPU-minutes."]}}